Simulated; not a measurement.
{"material": "amorphous Sc₀.₇Zr₀.₃O₁.₆₅ on GaN", "family": "amorphous insulators on GaN and silicon carbide", "design": {"channel": "GaN", "host": "Sc", "guest": "Zr", "share": 0.3, "nitrogen": 0}, "what": "one periodic stack of amorphous Sc₀.₇Zr₀.₃O₁.₆₅ and GaN(0001), with two interfaces", "formula": "Ga120Sc28Zr12H18N120O75", "method": "Quenched from the melt with the learned potential PET-MAD, and partly relaxed in r²SCAN with the channel's inner planes held. The barriers use this stack's line-up, HSE06 edges for the channel, and dielectric-dependent PBE0 edges for the vibrating glass. The channel is two mirrored halves, whose backs are capped with hydrogen and face each other across a gap.", "check_against_measurements": {"summary": "Barriers for holes were compared with 18 photoemission values from three groups, mostly of simple oxides on GaN. A change of insulator within one group's values was 0.63 eV off, against 1.03 eV for predicting no change, but among the metal oxides alone it was hardly better than predicting no change. Barriers for electrons failed the same check (1.6 eV off, no better than no change), and oxynitrides, the interface's own dipole and the other properties are unchecked.", "properties": {"barrier for holes": {"bar": "missed, with an error in a change of 0.63 eV, where 0.5 was allowed and predicting no change gives 1.03", "least_change_taken_as_resolved": "0.65 eV"}}, "failed": {"barrier for electrons": "an error in a change of 1.63 eV, against a bar of 0.50 and 1.60 for predicting no change"}}, "known_limit": "Against 12 measured cases on GaN and SiC, ten of this method's conduction edges were within about 0.8 eV, as often high as low. MgO's was about 3 eV too low, and that of an oxide of Al and Ti 1.5 eV too high. So a change in the barrier for electrons between insulators was no better than predicting none.", "caveats": ["By our own rule, a cell is partly crystallised if its cations' strongest Bragg peak is over half a perfect crystal's. Glassy ones have 0.15 to 0.4 of it, and some lie between.", "The hybrid's gaps of these glasses can miss those of real films by about 2 eV either way. Silica's is 9.9 eV against a measured 8.9 (Afanas'ev and Stesmans, 2000), and MgO's barriers on GaN are 2.3 eV for holes and 0.1 for electrons, against a measured 1.2 and 2.8 (Supardan and colleagues, 2019)."], "quench_ps": 13.8, "partly_crystallised": false, "strongest_bragg_peak_of_the_cations": 0.438, "barriers_ev": {"electrons": 1.426, "holes": 1.243}, "r2scan_gap_at_one_k_point_ev": 2.405, "largest_force_left_ev_angstrom": 0.085, "structure_from_learned_potential": {"lattice_angstrom": [[9.567, 5.524, 0.0], [-9.567, 5.524, 0.0], [0.0, 0.0, 44.28]], "sites_fractional": [["Ga", 0.9991, 0.5044, 0.6344], ["Ga", 0.164, 0.8349, 0.6339], ["Ga", 0.9997, 0.0037, 0.6364], ["Ga", 0.1645, 0.3343, 0.6336], ["Ga", 0.332, 0.6731, 0.6342], ["Ga", 0.3374, 0.1703, 0.6337], ["Ga", 0.4996, 0.5024, 0.6349], ["Ga", 0.6679, 0.8369, 0.6316], ["Ga", 0.4994, 0.0032, 0.6317], ["Ga", 0.6683, 0.34, 0.6307], ["Ga", 0.8317, 0.6713, 0.6345], ["Ga", 0.8299, 0.1667, 0.6334], ["N", 0.1643, 0.6692, 0.6188], ["N", 0.3314, 0.0016, 0.6191], ["N", 0.1676, 0.1681, 0.6204], ["N", 0.3322, 0.5035, 0.6204], ["N", 0.4995, 0.836, 0.6187], ["N", 0.4998, 0.3382, 0.6184], ["N", 0.6651, 0.6674, 0.6192], ["N", 0.8362, 0.0034, 0.6189], ["N", 0.6665, 0.1702, 0.6184], ["N", 0.8358, 0.5077, 0.6189], ["N", 0.9979, 0.8374, 0.6202], ["N", 0.9977, 0.3354, 0.6199], ["Ga", 0.1662, 0.6669, 0.5751], ["Ga", 0.3326, 0.0001, 0.5749], ["Ga", 0.1664, 0.1662, 0.5757], ["Ga", 0.3335, 0.5006, 0.5757], ["Ga", 0.4996, 0.8331, 0.5747], ["Ga", 0.4995, 0.3342, 0.5747], ["Ga", 0.6666, 0.666, 0.5751], ["Ga", 0.8346, 0.0006, 0.575], ["Ga", 0.667, 0.1669, 0.5745], ["Ga", 0.8346, 0.5019, 0.5749], ["Ga", 0.9996, 0.8341, 0.5757], ["Ga", 0.9997, 0.3338, 0.5754], ["N", 0.0, 0.5, 0.5605], ["N", 0.1667, 0.8333, 0.5605], ["N", 0.0, 0.0, 0.5605], ["N", 0.1667, 0.3333, 0.5605], ["N", 0.3333, 0.6667, 0.5605], ["N", 0.3333, 0.1667, 0.5605], ["N", 0.5, 0.5, 0.5605], ["N", 0.6667, 0.8333, 0.5605], ["N", 0.5, 0.0, 0.5605], ["N", 0.6667, 0.3333, 0.5605], ["N", 0.8333, 0.6667, 0.5605], ["N", 0.8333, 0.1667, 0.5605], ["Ga", 0.0, 0.5, 0.5163], ["Ga", 0.1667, 0.8333, 0.5163], ["Ga", 0.0, 0.0, 0.5163], ["Ga", 0.1667, 0.3333, 0.5163], ["Ga", 0.3333, 0.6667, 0.5163], ["Ga", 0.3333, 0.1667, 0.5163], ["Ga", 0.5, 0.5, 0.5163], ["Ga", 0.6667, 0.8333, 0.5163], ["Ga", 0.5, 0.0, 0.5163], ["Ga", 0.6667, 0.3333, 0.5163], ["Ga", 0.8333, 0.6667, 0.5163], ["Ga", 0.8333, 0.1667, 0.5163], ["N", 0.1667, 0.6667, 0.5019], ["N", 0.3333, 1.0, 0.5019], ["N", 0.1667, 0.1667, 0.5019], ["N", 0.3333, 0.5, 0.5019], ["N", 0.5, 0.8333, 0.5019], ["N", 0.5, 0.3333, 0.5019], ["N", 0.6667, 0.6667, 0.5019], ["N", 0.8333, 1.0, 0.5019], ["N", 0.6667, 0.1667, 0.5019], ["N", 0.8333, 0.5, 0.5019], ["N", 0.0, 0.8333, 0.5019], ["N", 1.0, 0.3333, 0.5019], ["Ga", 0.1667, 0.6667, 0.4577], ["Ga", 0.3333, 1.0, 0.4577], ["Ga", 0.1667, 0.1667, 0.4577], ["Ga", 0.3333, 0.5, 0.4577], ["Ga", 0.5, 0.8333, 0.4577], ["Ga", 0.5, 0.3333, 0.4577], ["Ga", 0.6667, 0.6667, 0.4577], ["Ga", 0.8333, 1.0, 0.4577], ["Ga", 0.6667, 0.1667, 0.4577], ["Ga", 0.8333, 0.5, 0.4577], ["Ga", 0.0, 0.8333, 0.4577], ["Ga", 1.0, 0.3333, 0.4577], ["N", 0.0, 0.5, 0.4432], ["N", 0.1667, 0.8333, 0.4432], ["N", 0.0, 0.0, 0.4432], ["N", 0.1667, 0.3333, 0.4432], ["N", 0.3333, 0.6667, 0.4432], ["N", 0.3333, 0.1667, 0.4432], ["N", 0.5, 0.5, 0.4432], ["N", 0.6667, 0.8333, 0.4432], ["N", 0.5, 0.0, 0.4432], ["N", 0.6667, 0.3333, 0.4432], ["N", 0.8333, 0.6667, 0.4432], ["N", 0.8333, 0.1667, 0.4432], ["Ga", 0.0, 0.5, 0.399], ["Ga", 0.1667, 0.8333, 0.399], ["Ga", 0.0, 0.0, 0.399], ["Ga", 0.1667, 0.3333, 0.399], ["Ga", 0.3333, 0.6667, 0.399], ["Ga", 0.3333, 0.1667, 0.399], ["Ga", 0.5, 0.5, 0.399], ["Ga", 0.6667, 0.8333, 0.399], ["Ga", 0.5, 0.0, 0.399], ["Ga", 0.6667, 0.3333, 0.399], ["Ga", 0.8333, 0.6667, 0.399], ["Ga", 0.8333, 0.1667, 0.399], ["N", 0.1667, 0.6667, 0.3846], ["N", 0.3333, 1.0, 0.3846], ["N", 0.1667, 0.1667, 0.3846], ["N", 0.3333, 0.5, 0.3846], ["N", 0.5, 0.8333, 0.3846], ["N", 0.5, 0.3333, 0.3846], ["N", 0.6667, 0.6667, 0.3846], ["N", 0.8333, 1.0, 0.3846], ["N", 0.6667, 0.1667, 0.3846], ["N", 0.8333, 0.5, 0.3846], ["N", 0.0, 0.8333, 0.3846], ["N", 1.0, 0.3333, 0.3846], ["H", 0.3333, 1.0, 0.3615], ["H", 0.1667, 0.1667, 0.3615], ["H", 0.3333, 0.5, 0.3615], ["H", 0.5, 0.8333, 0.3615], ["H", 0.6667, 0.6667, 0.3615], ["H", 0.6667, 0.1667, 0.3615], ["H", 0.8333, 0.5, 0.3615], ["H", 0.0, 0.8333, 0.3615], ["H", 1.0, 0.3333, 0.3615], ["Ga", 0.003, 0.5031, 0.9986], ["Ga", 0.1727, 0.8328, 0.0009], ["Ga", 0.0018, 0.0048, 0.0013], ["Ga", 0.1692, 0.3342, 0.0017], ["Ga", 0.3337, 0.6663, 0.0003], ["Ga", 0.3349, 0.1648, 0.0002], ["Ga", 0.5063, 0.5041, 0.0005], ["Ga", 0.6719, 0.8347, 0.9993], ["Ga", 0.5053, 0.0045, 0.0003], ["Ga", 0.6703, 0.3347, 0.9982], ["Ga", 0.8363, 0.6679, 0.999], ["Ga", 0.8347, 0.1676, 0.9984], ["N", 0.1674, 0.6651, 0.015], ["N", 0.3369, 0.9998, 0.0147], ["N", 0.1685, 0.1674, 0.0154], ["N", 0.3375, 0.5022, 0.0147], ["N", 0.5037, 0.8341, 0.0138], ["N", 0.5043, 0.3348, 0.014], ["N", 0.6723, 0.6699, 0.0144], ["N", 0.8338, 0.0023, 0.0144], ["N", 0.6716, 0.1705, 0.0144], ["N", 0.8364, 0.5023, 0.0135], ["N", 0.0034, 0.8354, 0.0136], ["N", 0.0006, 0.3351, 0.0137], ["Ga", 0.1664, 0.6659, 0.0588], ["Ga", 0.334, 0.0001, 0.0587], ["Ga", 0.1671, 0.1667, 0.0591], ["Ga", 0.3342, 0.5006, 0.0587], ["Ga", 0.5007, 0.8335, 0.0582], ["Ga", 0.5011, 0.3335, 0.0581], ["Ga", 0.6677, 0.6674, 0.0585], ["Ga", 0.833, 0.0005, 0.0585], ["Ga", 0.6678, 0.1677, 0.0583], ["Ga", 0.8336, 0.5001, 0.0579], ["Ga", 0.0002, 0.8332, 0.0582], ["Ga", 0.9995, 0.3335, 0.0582], ["N", 0.0, 0.5, 0.0731], ["N", 0.1667, 0.8333, 0.0731], ["N", 0.0, 0.0, 0.0731], ["N", 0.1667, 0.3333, 0.0731], ["N", 0.3333, 0.6667, 0.0731], ["N", 0.3333, 0.1667, 0.0731], ["N", 0.5, 0.5, 0.0731], ["N", 0.6667, 0.8333, 0.0731], ["N", 0.5, 0.0, 0.0731], ["N", 0.6667, 0.3333, 0.0731], ["N", 0.8333, 0.6667, 0.0731], ["N", 0.8333, 0.1667, 0.0731], ["Ga", 0.0, 0.5, 0.1173], ["Ga", 0.1667, 0.8333, 0.1173], ["Ga", 0.0, 0.0, 0.1173], ["Ga", 0.1667, 0.3333, 0.1173], ["Ga", 0.3333, 0.6667, 0.1173], ["Ga", 0.3333, 0.1667, 0.1173], ["Ga", 0.5, 0.5, 0.1173], ["Ga", 0.6667, 0.8333, 0.1173], ["Ga", 0.5, 0.0, 0.1173], ["Ga", 0.6667, 0.3333, 0.1173], ["Ga", 0.8333, 0.6667, 0.1173], ["Ga", 0.8333, 0.1667, 0.1173], ["N", 0.1667, 0.6667, 0.1318], ["N", 0.3333, 1.0, 0.1318], ["N", 0.1667, 0.1667, 0.1318], ["N", 0.3333, 0.5, 0.1318], ["N", 0.5, 0.8333, 0.1318], ["N", 0.5, 0.3333, 0.1318], ["N", 0.6667, 0.6667, 0.1318], ["N", 0.8333, 1.0, 0.1318], ["N", 0.6667, 0.1667, 0.1318], ["N", 0.8333, 0.5, 0.1318], ["N", 0.0, 0.8333, 0.1318], ["N", 1.0, 0.3333, 0.1318], ["Ga", 0.1667, 0.6667, 0.176], ["Ga", 0.3333, 1.0, 0.176], ["Ga", 0.1667, 0.1667, 0.176], ["Ga", 0.3333, 0.5, 0.176], ["Ga", 0.5, 0.8333, 0.176], ["Ga", 0.5, 0.3333, 0.176], ["Ga", 0.6667, 0.6667, 0.176], ["Ga", 0.8333, 1.0, 0.176], ["Ga", 0.6667, 0.1667, 0.176], ["Ga", 0.8333, 0.5, 0.176], ["Ga", 0.0, 0.8333, 0.176], ["Ga", 1.0, 0.3333, 0.176], ["N", 0.0, 0.5, 0.1904], ["N", 0.1667, 0.8333, 0.1904], ["N", 0.0, 0.0, 0.1904], ["N", 0.1667, 0.3333, 0.1904], ["N", 0.3333, 0.6667, 0.1904], ["N", 0.3333, 0.1667, 0.1904], ["N", 0.5, 0.5, 0.1904], ["N", 0.6667, 0.8333, 0.1904], ["N", 0.5, 0.0, 0.1904], ["N", 0.6667, 0.3333, 0.1904], ["N", 0.8333, 0.6667, 0.1904], ["N", 0.8333, 0.1667, 0.1904], ["Ga", 0.0, 0.5, 0.2346], ["Ga", 0.1667, 0.8333, 0.2346], ["Ga", 0.0, 0.0, 0.2346], ["Ga", 0.1667, 0.3333, 0.2346], ["Ga", 0.3333, 0.6667, 0.2346], ["Ga", 0.3333, 0.1667, 0.2346], ["Ga", 0.5, 0.5, 0.2346], ["Ga", 0.6667, 0.8333, 0.2346], ["Ga", 0.5, 0.0, 0.2346], ["Ga", 0.6667, 0.3333, 0.2346], ["Ga", 0.8333, 0.6667, 0.2346], ["Ga", 0.8333, 0.1667, 0.2346], ["N", 0.1667, 0.6667, 0.2491], ["N", 0.3333, 1.0, 0.2491], ["N", 0.1667, 0.1667, 0.2491], ["N", 0.3333, 0.5, 0.2491], ["N", 0.5, 0.8333, 0.2491], ["N", 0.5, 0.3333, 0.2491], ["N", 0.6667, 0.6667, 0.2491], ["N", 0.8333, 1.0, 0.2491], ["N", 0.6667, 0.1667, 0.2491], ["N", 0.8333, 0.5, 0.2491], ["N", 0.0, 0.8333, 0.2491], ["N", 1.0, 0.3333, 0.2491], ["H", 0.3333, 1.0, 0.2721], ["H", 0.1667, 0.1667, 0.2721], ["H", 0.3333, 0.5, 0.2721], ["H", 0.5, 0.8333, 0.2721], ["H", 0.6667, 0.6667, 0.2721], ["H", 0.6667, 0.1667, 0.2721], ["H", 0.8333, 0.5, 0.2721], ["H", 0.0, 0.8333, 0.2721], ["H", 1.0, 0.3333, 0.2721], ["O", 0.0063, 0.6896, 0.9077], ["Zr", 0.373, 0.0622, 0.761], ["Zr", 0.1609, 0.2309, 0.7733], ["O", 0.8565, 0.8341, 0.9072], ["O", 0.9926, 0.478, 0.8435], ["Sc", 0.7048, 0.8938, 0.7618], ["O", 0.2519, 0.6655, 0.792], ["O", 0.3233, 0.9187, 0.7939], ["O", 0.1594, 0.4115, 0.7845], ["O", 0.3579, 0.665, 0.8469], ["Zr", 0.6479, 0.6784, 0.7031], ["O", 0.701, 0.5363, 0.7942], ["Sc", 0.1688, 0.5072, 0.8248], ["O", 0.3825, 0.4064, 0.7731], ["O", 0.532, 0.0154, 0.9591], ["O", 0.7842, 0.8215, 0.7939], ["O", 0.9993, 0.18, 0.9021], ["O", 0.3109, 0.6895, 0.675], ["Zr", 0.5275, 0.3423, 0.8739], ["O", 0.16, 0.3519, 0.853], ["O", 0.3237, 0.4891, 0.721], ["O", 0.5315, 0.209, 0.7858], ["O", 0.9956, 0.5085, 0.6764], ["O", 0.6642, 0.3337, 0.8437], ["O", 0.3368, 0.3357, 0.8979], ["Sc", 0.5529, 0.3912, 0.7653], ["O", 0.7946, 0.0635, 0.7318], ["Sc", 0.3083, 0.8444, 0.7022], ["O", 0.3293, 0.6863, 0.959], ["Zr", 0.5423, 0.2019, 0.6995], ["Sc", 0.954, 0.3038, 0.8709], ["Zr", 0.3391, 0.5696, 0.7623], ["Sc", 0.871, 0.3365, 0.7571], ["O", 0.4832, 0.9662, 0.8477], ["O", 0.5012, 0.0119, 0.6741], ["O", 0.8301, 0.6517, 0.8448], ["O", 0.4324, 0.2454, 0.731], ["O", 0.983, 0.9934, 0.9592], ["Sc", 0.659, 0.6548, 0.9288], ["O", 0.1556, 0.3273, 0.6762], ["O", 0.6631, 0.9884, 0.9087], ["O", 0.0111, 0.5072, 0.9557], ["Zr", 0.8457, 0.9983, 0.8248], ["O", 0.8527, 0.3354, 0.9071], ["Sc", 0.1693, 0.5139, 0.6993], ["Zr", 0.4331, 0.8202, 0.812], ["O", 0.7255, 0.333, 0.7288], ["O", 0.1448, 0.9858, 0.9016], ["O", 0.6665, 0.492, 0.9056], ["O", 0.6686, 0.8301, 0.8461], ["Zr", 0.8379, 0.4816, 0.8185], ["O", 0.8144, 0.1415, 0.846], ["O", 0.8126, 0.1368, 0.6749], ["Sc", 0.3447, 0.5161, 0.8794], ["Zr", 0.9726, 0.795, 0.872], ["Sc", 0.1865, 0.6723, 0.9275], ["O", 0.1769, 0.3378, 0.9599], ["O", 0.5024, 0.5065, 0.6771], ["Zr", 0.0314, 0.8631, 0.938], ["O", 0.9485, 0.5291, 0.7774], ["O", 0.5038, 0.4981, 0.8524], ["O", 0.8248, 0.676, 0.6778], ["Sc", 0.1226, 0.7172, 0.7629], ["O", 0.5145, 0.171, 0.8988], ["O", 0.2033, 0.9059, 0.7336], ["O", 0.0097, 0.9864, 0.8458], ["O", 0.2359, 0.1073, 0.7855], ["O", 0.6327, 0.9807, 0.7956], ["O", 0.3621, 0.8366, 0.905], ["O", 0.3289, 0.1541, 0.8567], ["O", 0.5122, 0.5105, 0.9585], ["Sc", 0.8341, 0.4955, 0.9294], ["O", 0.6657, 0.8347, 0.6732], ["Sc", 0.0162, 0.8531, 0.7048], ["O", 0.8391, 0.6696, 0.956], ["O", 0.6745, 0.8297, 0.9565], ["Sc", 0.3439, 0.3336, 0.943], ["Sc", 0.6463, 0.6524, 0.8249], ["O", 0.5683, 0.787, 0.7278], ["Sc", 0.6566, 0.1696, 0.9288], ["O", 0.6605, 0.5507, 0.7344], ["Sc", 0.641, 0.9696, 0.6995], ["Sc", 0.8375, 0.5085, 0.7], ["Sc", 0.5401, 0.8498, 0.8763], ["Sc", 0.3248, 0.3257, 0.7013], ["O", 0.1452, 0.1878, 0.7292], ["O", 0.6806, 0.3533, 0.6723], ["O", 0.8005, 0.2932, 0.7991], ["Sc", 0.1658, 0.1666, 0.8759], ["O", 0.5089, 0.6835, 0.9046], ["O", 0.0012, 0.0117, 0.6789], ["O", 0.0262, 0.7978, 0.7888], ["O", 0.1622, 0.8171, 0.9589], ["O", 0.237, 0.6688, 0.7325], ["Zr", 0.9704, 0.1641, 0.7043], ["Sc", 0.3391, 0.9941, 0.8806], ["Sc", 0.6338, 0.1518, 0.8198], ["O", 0.6968, 0.336, 0.9567], ["O", 0.9659, 0.112, 0.7894], ["Sc", 0.1586, 0.947, 0.8155], ["O", 0.5067, 0.7013, 0.7886], ["O", 0.1602, 0.8477, 0.8532], ["Sc", 0.501, 0.8387, 0.9397], ["O", 0.3756, 0.1968, 0.675], ["O", 0.3256, 0.1678, 0.9596], ["O", 0.4872, 0.0211, 0.728], ["O", 0.1692, 0.4991, 0.9057], ["O", 0.1596, 0.8457, 0.6756], ["Sc", 0.84, 0.6991, 0.7642], ["O", 0.8342, 0.8275, 0.7311], ["Sc", 0.8443, 0.0097, 0.9283], ["O", 0.9598, 0.67, 0.7293], ["O", 0.8472, 0.1667, 0.9559], ["O", 0.0092, 0.3473, 0.7253], ["Sc", 0.027, 0.3432, 0.9351]]}, "structure_after_r2scan": {"lattice_angstrom": [[9.567, 5.524, 0.0], [-9.567, 5.524, 0.0], [0.0, 0.0, 44.28]], "sites_fractional": [["Ga", 0.9998, 0.5039, 0.6343], ["Ga", 0.1639, 0.8344, 0.6341], ["Ga", 0.9995, 0.0027, 0.6365], ["Ga", 0.1656, 0.3344, 0.6335], ["Ga", 0.3326, 0.6731, 0.6342], ["Ga", 0.3376, 0.1703, 0.6338], ["Ga", 0.5001, 0.5021, 0.6352], ["Ga", 0.6678, 0.836, 0.632], ["Ga", 0.4997, 0.0028, 0.6319], ["Ga", 0.6681, 0.3393, 0.6309], ["Ga", 0.8315, 0.6706, 0.6351], ["Ga", 0.8295, 0.1658, 0.6329], ["N", 0.1649, 0.6693, 0.6189], ["N", 0.3315, 0.0012, 0.6192], ["N", 0.1677, 0.1677, 0.6204], ["N", 0.3331, 0.5037, 0.6205], ["N", 0.5003, 0.8361, 0.6188], ["N", 0.5002, 0.3383, 0.6184], ["N", 0.6655, 0.6671, 0.6195], ["N", 0.8358, 0.0022, 0.6189], ["N", 0.6663, 0.17, 0.6183], ["N", 0.836, 0.5074, 0.6192], ["N", 0.9976, 0.8364, 0.6204], ["N", 0.9983, 0.3349, 0.6199], ["Ga", 0.1664, 0.6671, 0.5752], ["Ga", 0.3326, 0.0, 0.5751], ["Ga", 0.1664, 0.1662, 0.5758], ["Ga", 0.3337, 0.5008, 0.5758], ["Ga", 0.4997, 0.8333, 0.5748], ["Ga", 0.4996, 0.3342, 0.5748], ["Ga", 0.6666, 0.666, 0.5753], ["Ga", 0.8345, 0.0003, 0.5751], ["Ga", 0.6668, 0.1669, 0.5745], ["Ga", 0.8346, 0.502, 0.5751], ["Ga", 0.9994, 0.8339, 0.5759], ["Ga", 0.9999, 0.3339, 0.5754], ["N", 0.0, 0.5, 0.5605], ["N", 0.1667, 0.8333, 0.5605], ["N", 0.0, 0.0, 0.5605], ["N", 0.1667, 0.3333, 0.5605], ["N", 0.3333, 0.6667, 0.5605], ["N", 0.3333, 0.1667, 0.5605], ["N", 0.5, 0.5, 0.5605], ["N", 0.6667, 0.8333, 0.5605], ["N", 0.5, 0.0, 0.5605], ["N", 0.6667, 0.3333, 0.5605], ["N", 0.8333, 0.6667, 0.5605], ["N", 0.8333, 0.1667, 0.5605], ["Ga", 0.0, 0.5, 0.5163], ["Ga", 0.1667, 0.8333, 0.5163], ["Ga", 0.0, 0.0, 0.5163], ["Ga", 0.1667, 0.3333, 0.5163], ["Ga", 0.3333, 0.6667, 0.5163], ["Ga", 0.3333, 0.1667, 0.5163], ["Ga", 0.5, 0.5, 0.5163], ["Ga", 0.6667, 0.8333, 0.5163], ["Ga", 0.5, 0.0, 0.5163], ["Ga", 0.6667, 0.3333, 0.5163], ["Ga", 0.8333, 0.6667, 0.5163], ["Ga", 0.8333, 0.1667, 0.5163], ["N", 0.1667, 0.6667, 0.5019], ["N", 0.3333, 1.0, 0.5019], ["N", 0.1667, 0.1667, 0.5019], ["N", 0.3333, 0.5, 0.5019], ["N", 0.5, 0.8333, 0.5019], ["N", 0.5, 0.3333, 0.5019], ["N", 0.6667, 0.6667, 0.5019], ["N", 0.8333, 1.0, 0.5019], ["N", 0.6667, 0.1667, 0.5019], ["N", 0.8333, 0.5, 0.5019], ["N", 0.0, 0.8333, 0.5019], ["N", 1.0, 0.3333, 0.5019], ["Ga", 0.1667, 0.6667, 0.4577], ["Ga", 0.3333, 1.0, 0.4577], ["Ga", 0.1667, 0.1667, 0.4577], ["Ga", 0.3333, 0.5, 0.4577], ["Ga", 0.5, 0.8333, 0.4577], ["Ga", 0.5, 0.3333, 0.4577], ["Ga", 0.6667, 0.6667, 0.4577], ["Ga", 0.8333, 1.0, 0.4577], ["Ga", 0.6667, 0.1667, 0.4577], ["Ga", 0.8333, 0.5, 0.4577], ["Ga", 0.0, 0.8333, 0.4577], ["Ga", 1.0, 0.3333, 0.4577], ["N", 0.0, 0.5, 0.4432], ["N", 0.1667, 0.8333, 0.4432], ["N", 0.0, 0.0, 0.4432], ["N", 0.1667, 0.3333, 0.4432], ["N", 0.3333, 0.6667, 0.4432], ["N", 0.3333, 0.1667, 0.4432], ["N", 0.5, 0.5, 0.4432], ["N", 0.6667, 0.8333, 0.4432], ["N", 0.5, 0.0, 0.4432], ["N", 0.6667, 0.3333, 0.4432], ["N", 0.8333, 0.6667, 0.4432], ["N", 0.8333, 0.1667, 0.4432], ["Ga", 0.0, 0.5, 0.399], ["Ga", 0.1667, 0.8333, 0.399], ["Ga", 0.0, 0.0, 0.399], ["Ga", 0.1667, 0.3333, 0.399], ["Ga", 0.3333, 0.6667, 0.399], ["Ga", 0.3333, 0.1667, 0.399], ["Ga", 0.5, 0.5, 0.399], ["Ga", 0.6667, 0.8333, 0.399], ["Ga", 0.5, 0.0, 0.399], ["Ga", 0.6667, 0.3333, 0.399], ["Ga", 0.8333, 0.6667, 0.399], ["Ga", 0.8333, 0.1667, 0.399], ["N", 0.1667, 0.6667, 0.3846], ["N", 0.3333, 1.0, 0.3846], ["N", 0.1667, 0.1667, 0.3846], ["N", 0.3333, 0.5, 0.3846], ["N", 0.5, 0.8333, 0.3846], ["N", 0.5, 0.3333, 0.3846], ["N", 0.6667, 0.6667, 0.3846], ["N", 0.8333, 1.0, 0.3846], ["N", 0.6667, 0.1667, 0.3846], ["N", 0.8333, 0.5, 0.3846], ["N", 0.0, 0.8333, 0.3846], ["N", 1.0, 0.3333, 0.3846], ["H", 0.3333, 1.0, 0.3615], ["H", 0.1667, 0.1667, 0.3615], ["H", 0.3333, 0.5, 0.3615], ["H", 0.5, 0.8333, 0.3615], ["H", 0.6667, 0.6667, 0.3615], ["H", 0.6667, 0.1667, 0.3615], ["H", 0.8333, 0.5, 0.3615], ["H", 0.0, 0.8333, 0.3615], ["H", 1.0, 0.3333, 0.3615], ["Ga", 0.0005, 0.4987, 0.9985], ["Ga", 0.1697, 0.8288, 0.0007], ["Ga", 0.9995, 0.0003, 0.001], ["Ga", 0.1669, 0.3301, 0.0017], ["Ga", 0.3306, 0.6621, 0.0005], ["Ga", 0.3329, 0.1611, 0.0004], ["Ga", 0.5035, 0.4999, 0.0005], ["Ga", 0.6692, 0.8301, 0.9993], ["Ga", 0.5029, 0.0001, 0.0004], ["Ga", 0.6677, 0.33, 0.9983], ["Ga", 0.8331, 0.6629, 0.9989], ["Ga", 0.832, 0.1628, 0.9985], ["N", 0.1647, 0.6614, 0.015], ["N", 0.3346, 0.9957, 0.0146], ["N", 0.1661, 0.1633, 0.0154], ["N", 0.3351, 0.4983, 0.0147], ["N", 0.5014, 0.83, 0.0139], ["N", 0.5024, 0.3313, 0.0141], ["N", 0.6699, 0.6658, 0.0144], ["N", 0.8317, 0.998, 0.0144], ["N", 0.6693, 0.1663, 0.0144], ["N", 0.8342, 0.498, 0.0135], ["N", 0.0007, 0.8311, 0.0136], ["N", 0.9984, 0.331, 0.0136], ["Ga", 0.166, 0.6656, 0.0587], ["Ga", 0.3336, 0.9995, 0.0587], ["Ga", 0.1667, 0.1662, 0.059], ["Ga", 0.3339, 0.5001, 0.0587], ["Ga", 0.5005, 0.833, 0.0582], ["Ga", 0.5009, 0.3331, 0.0582], ["Ga", 0.6674, 0.6669, 0.0585], ["Ga", 0.8328, 0.0001, 0.0584], ["Ga", 0.6674, 0.1672, 0.0583], ["Ga", 0.8334, 0.4996, 0.0579], ["Ga", 0.9998, 0.8327, 0.0582], ["Ga", 0.9992, 0.3331, 0.0581], ["N", 0.0, 0.5, 0.0731], ["N", 0.1667, 0.8333, 0.0731], ["N", 0.0, 0.0, 0.0731], ["N", 0.1667, 0.3333, 0.0731], ["N", 0.3333, 0.6667, 0.0731], ["N", 0.3333, 0.1667, 0.0731], ["N", 0.5, 0.5, 0.0731], ["N", 0.6667, 0.8333, 0.0731], ["N", 0.5, 0.0, 0.0731], ["N", 0.6667, 0.3333, 0.0731], ["N", 0.8333, 0.6667, 0.0731], ["N", 0.8333, 0.1667, 0.0731], ["Ga", 0.0, 0.5, 0.1173], ["Ga", 0.1667, 0.8333, 0.1173], ["Ga", 0.0, 0.0, 0.1173], ["Ga", 0.1667, 0.3333, 0.1173], ["Ga", 0.3333, 0.6667, 0.1173], ["Ga", 0.3333, 0.1667, 0.1173], ["Ga", 0.5, 0.5, 0.1173], ["Ga", 0.6667, 0.8333, 0.1173], ["Ga", 0.5, 0.0, 0.1173], ["Ga", 0.6667, 0.3333, 0.1173], ["Ga", 0.8333, 0.6667, 0.1173], ["Ga", 0.8333, 0.1667, 0.1173], ["N", 0.1667, 0.6667, 0.1318], ["N", 0.3333, 1.0, 0.1318], ["N", 0.1667, 0.1667, 0.1318], ["N", 0.3333, 0.5, 0.1318], ["N", 0.5, 0.8333, 0.1318], ["N", 0.5, 0.3333, 0.1318], ["N", 0.6667, 0.6667, 0.1318], ["N", 0.8333, 1.0, 0.1318], ["N", 0.6667, 0.1667, 0.1318], ["N", 0.8333, 0.5, 0.1318], ["N", 0.0, 0.8333, 0.1318], ["N", 1.0, 0.3333, 0.1318], ["Ga", 0.1667, 0.6667, 0.176], ["Ga", 0.3333, 1.0, 0.176], ["Ga", 0.1667, 0.1667, 0.176], ["Ga", 0.3333, 0.5, 0.176], ["Ga", 0.5, 0.8333, 0.176], ["Ga", 0.5, 0.3333, 0.176], ["Ga", 0.6667, 0.6667, 0.176], ["Ga", 0.8333, 1.0, 0.176], ["Ga", 0.6667, 0.1667, 0.176], ["Ga", 0.8333, 0.5, 0.176], ["Ga", 0.0, 0.8333, 0.176], ["Ga", 1.0, 0.3333, 0.176], ["N", 0.0, 0.5, 0.1904], ["N", 0.1667, 0.8333, 0.1904], ["N", 0.0, 0.0, 0.1904], ["N", 0.1667, 0.3333, 0.1904], ["N", 0.3333, 0.6667, 0.1904], ["N", 0.3333, 0.1667, 0.1904], ["N", 0.5, 0.5, 0.1904], ["N", 0.6667, 0.8333, 0.1904], ["N", 0.5, 0.0, 0.1904], ["N", 0.6667, 0.3333, 0.1904], ["N", 0.8333, 0.6667, 0.1904], ["N", 0.8333, 0.1667, 0.1904], ["Ga", 0.0, 0.5, 0.2346], ["Ga", 0.1667, 0.8333, 0.2346], ["Ga", 0.0, 0.0, 0.2346], ["Ga", 0.1667, 0.3333, 0.2346], ["Ga", 0.3333, 0.6667, 0.2346], ["Ga", 0.3333, 0.1667, 0.2346], ["Ga", 0.5, 0.5, 0.2346], ["Ga", 0.6667, 0.8333, 0.2346], ["Ga", 0.5, 0.0, 0.2346], ["Ga", 0.6667, 0.3333, 0.2346], ["Ga", 0.8333, 0.6667, 0.2346], ["Ga", 0.8333, 0.1667, 0.2346], ["N", 0.1667, 0.6667, 0.2491], ["N", 0.3333, 1.0, 0.2491], ["N", 0.1667, 0.1667, 0.2491], ["N", 0.3333, 0.5, 0.2491], ["N", 0.5, 0.8333, 0.2491], ["N", 0.5, 0.3333, 0.2491], ["N", 0.6667, 0.6667, 0.2491], ["N", 0.8333, 1.0, 0.2491], ["N", 0.6667, 0.1667, 0.2491], ["N", 0.8333, 0.5, 0.2491], ["N", 0.0, 0.8333, 0.2491], ["N", 1.0, 0.3333, 0.2491], ["H", 0.3333, 1.0, 0.2721], ["H", 0.1667, 0.1667, 0.2721], ["H", 0.3333, 0.5, 0.2721], ["H", 0.5, 0.8333, 0.2721], ["H", 0.6667, 0.6667, 0.2721], ["H", 0.6667, 0.1667, 0.2721], ["H", 0.8333, 0.5, 0.2721], ["H", 0.0, 0.8333, 0.2721], ["H", 1.0, 0.3333, 0.2721], ["O", 0.9978, 0.6759, 0.9079], ["Zr", 0.3655, 0.0506, 0.7608], ["Zr", 0.1436, 0.2083, 0.7733], ["O", 0.8479, 0.821, 0.9072], ["O", 0.9797, 0.4573, 0.8438], ["Sc", 0.7388, 0.9119, 0.7603], ["O", 0.2413, 0.6477, 0.7924], ["O", 0.3152, 0.9025, 0.7931], ["O", 0.1432, 0.3877, 0.7857], ["O", 0.3449, 0.6501, 0.8481], ["Zr", 0.6453, 0.6761, 0.7041], ["O", 0.6903, 0.5202, 0.7946], ["Sc", 0.1577, 0.4917, 0.8257], ["O", 0.3659, 0.3823, 0.7726], ["O", 0.5262, 0.0048, 0.9593], ["O", 0.7707, 0.8012, 0.7941], ["O", 0.99, 0.1663, 0.9025], ["O", 0.3138, 0.6899, 0.675], ["Zr", 0.5162, 0.3258, 0.8738], ["O", 0.149, 0.3356, 0.8537], ["O", 0.33, 0.4915, 0.7212], ["O", 0.5224, 0.1958, 0.7858], ["O", 0.9975, 0.5075, 0.6762], ["O", 0.6532, 0.3144, 0.8438], ["O", 0.3275, 0.3203, 0.898], ["Sc", 0.5453, 0.3788, 0.7654], ["O", 0.8024, 0.0744, 0.7307], ["Sc", 0.306, 0.8404, 0.7024], ["O", 0.3221, 0.6757, 0.9592], ["Zr", 0.5407, 0.1983, 0.6996], ["Sc", 0.9413, 0.2854, 0.8711], ["Zr", 0.3251, 0.5456, 0.7644], ["Sc", 0.8683, 0.3297, 0.757], ["O", 0.4722, 0.9493, 0.8473], ["O", 0.5032, 0.0113, 0.6741], ["O", 0.8244, 0.6335, 0.8451], ["O", 0.4276, 0.2368, 0.731], ["O", 0.9767, 0.9821, 0.9592], ["Sc", 0.6517, 0.6429, 0.9285], ["O", 0.159, 0.3287, 0.6762], ["O", 0.6542, 0.9758, 0.9089], ["O", 0.0048, 0.496, 0.9558], ["Zr", 0.8293, 0.9752, 0.8252], ["O", 0.8438, 0.3215, 0.9074], ["Sc", 0.1729, 0.5157, 0.6996], ["Zr", 0.4259, 0.8027, 0.8121], ["O", 0.7223, 0.3287, 0.729], ["O", 0.1367, 0.9721, 0.9016], ["O", 0.6559, 0.4772, 0.9057], ["O", 0.6539, 0.8117, 0.8461], ["Zr", 0.826, 0.4656, 0.8192], ["O", 0.8047, 0.1239, 0.8456], ["O", 0.8126, 0.1368, 0.6742], ["Sc", 0.335, 0.5019, 0.8798], ["Zr", 0.9632, 0.7796, 0.8719], ["Sc", 0.1779, 0.6594, 0.9277], ["O", 0.1715, 0.3278, 0.9601], ["O", 0.5026, 0.5053, 0.6774], ["Zr", 0.0224, 0.8503, 0.9377], ["O", 0.941, 0.5195, 0.7784], ["O", 0.4917, 0.4809, 0.8525], ["O", 0.8234, 0.673, 0.6784], ["Sc", 0.1176, 0.7069, 0.7635], ["O", 0.5046, 0.1564, 0.8991], ["O", 0.1967, 0.8984, 0.7337], ["O", 0.9992, 0.971, 0.8456], ["O", 0.225, 0.0919, 0.7857], ["O", 0.6258, 0.9595, 0.796], ["O", 0.354, 0.8237, 0.9053], ["O", 0.3189, 0.1387, 0.8567], ["O", 0.5065, 0.5021, 0.9586], ["Sc", 0.8258, 0.4829, 0.9291], ["O", 0.663, 0.8309, 0.6735], ["Sc", 0.0154, 0.849, 0.7055], ["O", 0.8317, 0.6581, 0.9561], ["O", 0.6682, 0.82, 0.9566], ["Sc", 0.3393, 0.3251, 0.943], ["Sc", 0.6247, 0.6329, 0.8233], ["O", 0.5844, 0.7974, 0.7293], ["Sc", 0.6484, 0.158, 0.9288], ["O", 0.6533, 0.5462, 0.7354], ["Sc", 0.6426, 0.9687, 0.6997], ["Sc", 0.8379, 0.5042, 0.6996], ["Sc", 0.5285, 0.8359, 0.8767], ["Sc", 0.3267, 0.3244, 0.7023], ["O", 0.1407, 0.1827, 0.7291], ["O", 0.6794, 0.3504, 0.6723], ["O", 0.7903, 0.2776, 0.7981], ["Sc", 0.1561, 0.1525, 0.876], ["O", 0.5002, 0.6702, 0.9049], ["O", 0.9993, 0.0101, 0.6789], ["O", 0.0201, 0.7878, 0.7892], ["O", 0.1542, 0.8072, 0.959], ["O", 0.2344, 0.6656, 0.7326], ["Zr", 0.9747, 0.17, 0.7025], ["Sc", 0.3287, 0.9794, 0.8811], ["Sc", 0.6258, 0.135, 0.8191], ["O", 0.691, 0.3255, 0.957], ["O", 0.9395, 0.0796, 0.7865], ["Sc", 0.1539, 0.9335, 0.8159], ["O", 0.4846, 0.6619, 0.7931], ["O", 0.1514, 0.8325, 0.8537], ["Sc", 0.4937, 0.8273, 0.9399], ["O", 0.3757, 0.1966, 0.675], ["O", 0.3234, 0.1612, 0.9599], ["O", 0.4819, 0.015, 0.728], ["O", 0.1619, 0.4862, 0.9063], ["O", 0.1577, 0.8424, 0.6757], ["Sc", 0.8334, 0.6864, 0.7651], ["O", 0.84, 0.8266, 0.7323], ["Sc", 0.8357, 0.9971, 0.9285], ["O", 0.9558, 0.6618, 0.7298], ["O", 0.8411, 0.156, 0.9561], ["O", 0.0132, 0.3511, 0.7251], ["Sc", 0.0203, 0.3309, 0.9352]]}, "definitions": "The barrier for holes is the channel's valence edge less the insulator's, and that for electrons is the insulator's conduction edge less the channel's. By our own rule, the glass's valence edge passes over one filled level for every 20 anions, which in oxides usually puts it 0.2 to 0.7 eV under the highest, and with nitrogen can put it further. Its conduction edge passes over up to as many empty levels that are spread over fewer than ten atoms.", "run_times": ["r²SCAN and HSE06 on the channel's crystal (4 atoms): 11 s on 16 vCPUs (Intel Xeon).", "melt, quench and vibrations of the glass with PET-MAD, 6 runs (106 atoms): 1,448 to 1,593 s each on 4 vCPUs (AMD EPYC, Intel Xeon).", "r²SCAN relaxation of the glass in the DFT code, 6 runs (106 atoms): 140 to 406 s each on 16 vCPUs (AMD EPYC, Intel Xeon).", "levels of the glass in the DFT code, once with HSE06 and twice with dielectric-dependent PBE0, 6 runs (106 atoms): 230 to 471 s each on 16 vCPUs (AMD EPYC, Intel Xeon).", "melt and quench of the insulator on the channel with PET-MAD, 10 runs (283 atoms): 619 to 1,428 s each on 16 vCPUs (AMD EPYC, Intel Xeon).", "r²SCAN relaxation of the stack in the DFT code, 10 runs (373 atoms): 286 to 823 s each on 16 vCPUs (AMD EPYC, Intel Xeon)."]}